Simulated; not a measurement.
{"formula": "Sr2LaSbO6", "space_group": "Pn-3", "property": "phonon spectrum", "method": {"name": "harmonic phonons by finite displacements in r²SCAN", "program": "Our DFT code for the forces and phonopy 4.13 for the interpolation, with our own scripts for the force constants and sums", "known_error": "In our tests of r²SCAN, 11 of 136 crystals with a measured structure had an imaginary mode, and in 7 crystals whose lowest mode was at 20i to 73i cm⁻¹, VASP's lay within 9 cm⁻¹ of it."}, "notes": ["The force constants are from frozen waves at 4 distinct wavevectors, on a superlattice that is at least 16 Å across.", "The LO–TO splitting is from Born charges and ε∞ found by perturbation theory in our DFT code with r²SCAN.", "The zone's boundary is listed only where a wave doubles the cell.", "The dispersion's lines are in the reciprocal axes of the conventional cell, and run from Γ up to the wave that doubles the primitive cell. A point with * is interpolated, which is least sure for the lowest branches, and can make a real mode imaginary. At ζ = 0 the longitudinal modes have their shift for that direction. A mode with * that lies below the lowest calculated one may be the interpolation's own error. Only the lowest and the highest modes are listed, and … stands for the rest.", "A negative frequency is an imaginary one.", "The values leave out spin–orbit coupling.", "The remaining notes are on the crystal's structure and ground state.", "The gap in r²SCAN is typically 20 to 30% too narrow, by our tests."], "caution": "Some of these results are doubtful; see the notes after them.", "structure": {"origin_choice": 2, "cell": {"a": 8.495}, "sites": [["Sr", "2a", 0.25, 0.25, 0.25], ["Sr", "6d", 0.25, 0.75, 0.75], ["La", "4b", 0, 0, 0], ["Sb", "4c", 0.5, 0.5, 0.5], ["O", "24h", 0.0355, 0.5434, 0.7721]], "relaxed_in": "r²SCAN", "starting_structure": "a calculated one from the Materials Project"}, "values": {"has_imaginary_modes": true, "most_imaginary_frequency_cm-1": -82, "most_imaginary_at": "Γ", "highest_frequency_cm-1": 726, "optical_frequencies_at_gamma_cm-1": [-82, -82, -82, -60, -60, -60, -38, -38, -38, -35, -35, -35, 56, 56, 77, 77, 77, 95, 95, 95, 100, 100, 100, 101, 101, 101, 103, 103, 103, 123, 124, 124, 128, 128, 128, 142, 142, 142, 155, 155, 155, 159, 165, 165, 165, 174, 174, 174, 181, 181, 192, 192, 192, 228, 228, 228, 234, 234, 234, 251, 251, 251, 252, 252, 257, 296, 296, 296, 318, 318, 318, 328, 328, 328, 332, 368, 368, 368, 369, 369, 369, 371, 371, 371, 385, 387, 387, 387, 410, 429, 429, 448, 448, 538, 538, 538, 543, 543, 583, 583, 583, 583, 583, 583, 583, 584, 584, 587, 587, 587, 678, 678, 678, 713, 713, 713, 726], "frequencies_at_zone_boundary_cm-1": {"R": [-81, -81, -81, -64, -64, -64, -46, -46, -40, -40, -40, 36, 36, 36, 38, 53, 53, 53, 72, 72, 72, 89, 89, 104, 104, 104, 104, 106, 106, 106, 117, 117, 117, 125, 125, 142, 142, 142, 160, 162, 162, 170, 170, 170, 175, 175, 175, 181, 181, 181, 183, 183, 190, 190, 190, 190, 221, 232, 232, 232, 232, 232, 232, 241, 241, 254, 254, 254, 304, 318, 318, 318, 329, 329, 329, 335, 335, 335, 357, 357, 357, 363, 363, 374, 376, 376, 378, 378, 378, 410, 422, 422, 422, 440, 440, 440, 518, 518, 518, 518, 518, 523, 523, 523, 595, 595, 597, 597, 597, 598, 598, 598, 710, 710, 710, 711, 716, 718, 718, 718], "M": [-75, -75, -63, -63, -56, -56, -42, -42, -28, -28, 35, 35, 37, 37, 46, 46, 54, 54, 73, 73, 76, 76, 87, 87, 91, 91, 106, 106, 107, 107, 121, 121, 132, 132, 136, 136, 138, 138, 139, 139, 155, 155, 160, 160, 167, 167, 177, 177, 180, 180, 182, 182, 186, 186, 208, 208, 228, 228, 229, 229, 233, 233, 247, 247, 251, 251, 255, 255, 308, 308, 311, 311, 322, 322, 327, 327, 339, 339, 356, 356, 356, 356, 373, 373, 380, 380, 381, 381, 393, 393, 424, 424, 432, 432, 437, 437, 520, 520, 520, 520, 548, 548, 552, 552, 583, 583, 585, 585, 596, 596, 597, 597, 704, 704, 704, 704, 716, 716, 716, 716], "X": [-73, -73, -61, -61, -55, -55, -44, -44, -33, -33, 23, 23, 45, 45, 56, 56, 61, 61, 71, 71, 82, 82, 82, 82, 105, 105, 108, 108, 108, 108, 118, 118, 124, 124, 126, 126, 136, 136, 137, 137, 142, 142, 159, 159, 169, 169, 171, 171, 176, 176, 177, 177, 195, 195, 204, 204, 226, 226, 235, 235, 237, 237, 243, 243, 252, 252, 255, 255, 298, 298, 316, 316, 318, 318, 329, 329, 337, 337, 353, 353, 368, 368, 370, 370, 381, 381, 383, 383, 390, 390, 417, 417, 435, 435, 440, 440, 525, 525, 540, 540, 556, 556, 577, 577, 583, 583, 583, 583, 585, 585, 586, 586, 693, 693, 697, 697, 708, 708, 721, 721]}, "dispersion_cm-1": {"(ζ, 0, 0)": {"ζ = 0": [-82, -82, -82, -60, -60, -38, -38, -38, -35, -35, -35, 0, 0, 0, 36, 55, 55, 77, 77, 81, 95, 95, 95, 100, 100, 100, 101, 101, 103, 103, 103, 113, 123, "…", 587, 587, 678, 678, 678, 699, 713, 713, 713, 726], "ζ = 1/4*": [-79, -79, -76, -55, -53, -47, -46, -40, -36, -31, -14, 22, 32, 38, 38, "…", 687, 687, 698, 711, 711, 715, 725], "ζ = 1/2": [-73, -73, -61, -61, -55, -55, -44, -44, -33, -33, 23, 23, 45, 45, 56, 56, 61, 61, 71, 71, 82, 82, 82, 82, 105, 105, 108, 108, 108, 108, 118, 118, "…", 586, 586, 693, 693, 697, 697, 708, 708, 721, 721]}, "(ζ, ζ, 0)": {"ζ = 0": [-82, -82, -82, -60, -60, -38, -38, -38, -35, -35, -35, 0, 0, 0, 36, 55, 55, 77, 77, 81, 95, 95, 95, 100, 100, 100, 101, 101, 103, 103, 103, 113, 123, "…", 587, 587, 678, 678, 678, 699, 713, 713, 713, 726], "ζ = 1/4*": [-80, -77, -71, -55, -52, -51, -45, -42, -36, -30, -9, 19, 28, 50, 56, "…", 699, 711, 714, 714, 724], "ζ = 1/2": [-75, -75, -63, -63, -56, -56, -42, -42, -28, -28, 35, 35, 37, 37, 46, 46, 54, 54, 73, 73, 76, 76, 87, 87, 91, 91, 106, 106, 107, 107, "…", 597, 597, 704, 704, 704, 704, 716, 716, 716, 716]}, "(ζ, ζ, ζ)": {"ζ = 0": [-82, -82, -82, -60, -60, -38, -38, -38, -35, -35, -35, 0, 0, 0, 36, 55, 55, 77, 77, 81, 95, 95, 95, 100, 100, 100, 101, 101, 103, 103, 103, 113, 123, "…", 587, 587, 678, 678, 678, 699, 713, 713, 713, 726], "ζ = 5/24*": [-82, -73, -73, -51, -51, -48, -48, -46, -34, -34, -20, 17, 17, 49, 60, 60, 65, 72, 72, 75, 81, 81, 86, "…", 694, 694, 700, 713, 713, 713, 725], "ζ = 1/4*": [-82, -71, -71, -54, -54, -49, -49, -46, -33, -33, -20, 19, 19, 39, 62, 62, 63, 71, 71, 71, 78, 78, 92, 93, 93, "…", 699, 699, 702, 713, 713, 713, 724], "ζ = 1/2": [-81, -81, -81, -64, -64, -64, -46, -46, -40, -40, -40, 36, 36, 36, 38, 53, 53, 53, 72, 72, 72, 89, 89, 104, 104, 104, 104, 106, 106, 106, 117, 117, 117, 125, 125, 142, 142, 142, 160, "…", 598, 598, 598, 710, 710, 710, 711, 716, 718, 718, 718]}}, "density_of_states": {"bin_width_cm-1": 40, "percent_of_modes": [2, 6, 9, 10, 9, 6, 5, 4, 7, 8, 5, 1, 0, 6, 8, 0, 0, 6, 1], "percent_imaginary": 8.8}, "mean_frequency_cm-1": null, "zero_point_energy_meV_per_atom": null, "vibrational_entropy_J_per_K_mol_atoms": null, "isochoric_heat_capacity_J_per_K_mol_atoms": null}, "ground_state": {"method": "r²SCAN", "program": "our DFT code", "energy_above_hull_meV_per_atom": 36, "magnetic_order": "none"}, "notes_on_the_results": {"notes": ["There are imaginary modes at 4 of the 4 wavevectors that were calculated. The lowest calculated mode is 82i cm⁻¹ at Γ. It has 59% of its kinetic energy on O and 41% on Sr. O moves furthest. So the crystal would distort at 0 K, unless zero-point motion prevents it. Heat can make such a structure stable, which harmonic phonons can't show.", "The optical frequencies at Γ are without the shift of the longitudinal modes, which takes none above the highest.", "The sums over the modes don't count as values, since they need every mode to be real. With every imaginary mode, which is 8.8% of all, taken as a real one of the same size, the sums over the zone give a mean frequency of 283 cm⁻¹, a zero-point energy of 52.6 meV per atom, and at 298 K an entropy of 27.7 and a heat capacity of 20.6 J/(K·mol of atoms). The lowest gap in the spectrum runs from 257 to 296 cm⁻¹.", "The remaining notes are on the crystal's structure and ground state.", "The crystal lies 36 meV per atom above another structure of this formula, one from the Materials Project in space group P2_1/c."]}, "run_times": {"this_property": ["Our DFT code, r²SCAN single point (40 atoms, 16 k-points): 41 s on 4 vCPUs (Intel Xeon).", "Our DFT code, r²SCAN single point, 51 runs: from 7 s (40 atoms, 16 k-points) to 65 s (80 atoms, 8 k-points) on 16 vCPUs, summing to 27 min.", "Our DFT code, r²SCAN DFPT permittivity and Born charges with their ground state (40 atoms, 3×3×3 k-mesh, further k-points of its own for the field's response): 39 s on 16 vCPUs (Intel Xeon).", "phonopy, phonon spectrum and thermal properties from given force constants (40 atoms): 9 s on 4 vCPUs (AMD EPYC).", "phonopy, phonon density of states from given force constants (40 atoms): 4 s on 4 vCPUs (AMD EPYC).", "phonopy, phonon dispersion from given force constants (40 atoms): 4 s on 4 vCPUs (AMD EPYC).", "Together these used 7.6 vCPU-hours."]}}